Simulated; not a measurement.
{"formula": "Ba2Fe2Ti4O13", "space_group": "C2/m", "property": "band gap", "method": {"name": "HSE06, without phonons or spin–orbit coupling", "program": "dft", "known_error": "In our tests on 44 magnetic insulators of 3d metals, HSE06 missed the measured gap, mostly an edge of absorption, by 0.7 eV on average, and was usually too wide."}, "notes": ["Whether the gap is direct is judged in the zone of the magnetic cell, which is twice as large as the crystal's primitive cell and folds its bands.", "Excitations within a partly filled d shell can absorb light far below this gap.", "The remaining notes are on the crystal's structure and ground state.", "r²SCAN+U can choose the wrong magnetic order, or give one to a crystal that really has none."], "values": {"band_gap_eV": 3.83, "gap_type": "indirect, but nearly direct", "least_direct_gap_eV": 3.85, "sizes_of_the_largest_moments_within_atomic_spheres_μB": {"Fe": 3.94, "O": 0.11}}, "structure": {"cell": {"a": 15.257, "b": 3.893, "c": 9.161, "beta": 98.69}, "sites": [["Ba", "4i", 0.4499, 0, 0.2314], ["Fe", "4i", 0.2408, 0, 0.7673], ["Ti", "4i", 0.1212, 0, 0.0898], ["Ti", "4i", 0.168, 0, 0.4378], ["O", "2a", 0, 0, 0], ["O", "4i", 0.0708, 0, 0.299], ["O", "4i", 0.1286, 0, 0.6148], ["O", "4i", 0.1642, 0, 0.9151], ["O", "4i", 0.2354, 0, 0.2404], ["O", "4i", 0.2992, 0, 0.569], ["O", "4i", 0.3683, 0, 0.8874]], "relaxed_in": "r²SCAN+U (U = 2.5 eV on Fe and 1.4 eV on Ti)", "starting_structure": "a calculated one from the Alexandria database"}, "ground_state": {"method": "r²SCAN+U", "program": "dft", "energy_above_hull_meV_per_atom": 7, "band_gap_eV": 2.84, "magnetic_order": "antiferromagnetic"}, "run_times": {"this_property": ["HSE06 single point with band energies (42 atoms, 18 k-points, bands at 9 k-points, spin-polarised): 95 s on 32 vCPUs (AMD EPYC)."]}}